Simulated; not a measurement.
{"formula": "CdC4N2H4Cl2", "space_group": "C2/m", "property": "point defect", "of": {"defect": "Br on Cl's site"}, "method": {"name": "HSE06 supercell at one k-point, with the atoms held where r²SCAN+rVV10 left them after a search in PBEsol, and corrected for its size", "program": "VASP 6.6.1, with our DFT code for the band gap and the permittivities, and pydefect 0.10.1 for the correction"}, "notes": ["Charges from +2 to −2 were calculated, in a supercell of 78 atoms whose images lie 9.9 Å apart. There, at one mean-value k-point, away from Γ, VASP relaxed 15 defect structures with PBEsol, and then, with r²SCAN+rVV10, the best at each charge that the defect held. A relaxation stops, often at its first step in the second functional, once it is predicted to gain under 4 meV more in the first or 8 meV in the second, and that gain is counted. One that runs out of steps may have up to 50 meV left. The size correction (after Kumagai and Oba) uses a static permittivity of 4.3 to 5.3 by axis.", "An electron that might trap itself beside it wasn't sought.", "The remaining notes are on the crystal's structure and ground state.", "The gap in r²SCAN+rVV10 is typically 20 to 30% too narrow, by our tests."], "caution": "Some of these results are doubtful; see the notes after them.", "values": {"stable_charges": null, "transition_levels": null}, "structure": {"cell": {"a": 11.722, "b": 7.524, "c": 3.725, "beta": 94.37}, "sites": [["Cd", "2a", 0, 0, 0], ["C", "8j", 0.0912, 0.4078, 0.9104], ["N", "4g", 0, 0.3164, 0], ["H", "8j", 0.1647, 0.3332, 0.8348], ["Cl", "4i", 0.1578, 0, 0.537]], "relaxed_in": "r²SCAN+rVV10", "starting_structure": "a measured one from the Crystallography Open Database"}, "ground_state": {"method": "r²SCAN+rVV10", "program": "our DFT code", "energy_above_hull_meV_per_atom": 196, "magnetic_order": "none"}, "notes_on_the_results": {"notes": ["VASP then ran HSE06 on two of the defect's structures and on the perfect cell, with the atoms held. Those are the states that were stable in r²SCAN or might become so, and the hybrid hasn't tested any other charge. The valence-band top is the perfect cell's highest level, moved by r²SCAN's step from its k-point to the true top, and the gap of 3.8 eV is HSE06's by our DFT code.", "Its levels in HSE06 aren't settled, since the study in r²SCAN, with self-interaction taken out, traps a hole on it, and the hybrid binds it less than that study does, and by under 0.6 eV if at all, on a structure from that study.", "Counting from the valence-band top, the study from r²SCAN+rVV10's energies, in the same gap, has (+1/0) at 0.37 eV. That study's energy at a charge of +1 isn't plain r²SCAN's, whose self-interaction tends to spread a carrier. The trapped hole's energy is taken from its orbital, as calculated in the same structure without that carrier. Not all of that study's levels are settled.", "These further numbers aren't settled. By HSE06's own states, at +1 and 0, (+1/0) lies 0.23 eV inside the valence band, and the charge is 0 throughout the gap."], "on_the_method": {"known_error": "This sort of defect wasn't checked systematically, but donors' levels deeper than 0.1 eV were 0.3 eV from measured ones on average, and anion vacancies' 0.5 eV."}}, "run_times": {"this_property": ["Our DFT code, r²SCAN single point, 2 runs (13 atoms): 7 s (54 k-points) and 14 s (240 k-points) on 4 vCPUs (AMD EPYC).", "Our DFT code, r²SCAN single point with band energies (13 atoms, 54 k-points, bands at 118 k-points): 6 s on 16 vCPUs (AMD EPYC).", "Our DFT code, r²SCAN single point with band energies, 2 runs (13 atoms, 54 k-points): 6 s (bands at 35 k-points) and 6 s (bands at 15 k-points) on 4 vCPUs (AMD EPYC).", "Our DFT code, HSE06 single point with band energies (13 atoms, 54 k-points, bands at 4 k-points): 40 s on 16 vCPUs (Intel Xeon).", "Our DFT code, r²SCAN single point with band energies (13 atoms, 135 k-points, bands at 4 k-points): 11 s on 4 vCPUs (AMD EPYC).", "Our DFT code, r²SCAN DFPT Γ-point phonons, permittivity and Born charges with their ground state (13 atoms, 54 k-points, further k-points of its own for the field's response): 19 s on 16 vCPUs (AMD EPYC).", "pydefect, finite-size charge corrections, 35 runs: 2 to 9 s each on 4 vCPUs, summing to 2.8 min.", "Its runs, timed or not, include those on the perfect crystal, and the semilocal search for the defect's structures."]}}